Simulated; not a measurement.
{"formula": "TlNpH2Br8", "space_group": "P-1", "property": "Mössbauer parameters", "of": {"nucleus": "237Np"}, "method": {"name": "r²SCAN+rVV10", "program": "dft", "known_error": "In our tests its isomer shifts missed 6 measured ones by 6 mm/s on average, of a range of 92."}, "notes": ["The parameters are for atoms at rest. They are calculated with harder PAW data than usual. Velocities are for the γ ray of 59.54 keV. The coupling is eQVzz, for the ground level's tabulated quadrupole moment Q of +3886 mb (Stone, IAEA, INDC(NDS)-0833, 2021).", "The isomer shift is against NpAl₂, from the density at the nucleus by a straight line that is fitted to the measured shifts of 6 sites. So few sites, of which only one is in a metal, make the known error itself unsure. The one of Np(VI) was missed by 16 mm/s when it was left out of the fit. We haven't compared this nucleus's calculated couplings with measured ones.", "Spin–orbit coupling is left out, which can move the gradients at and beside Tl and Np. In our tests it moved some heavy elements' by next to nothing, and Bi's in Bi₂Se₃ by over half.", "The gradients are those of the magnetic state, whose order, uneven filling of the orbitals or slight distortion can give a site a gradient or an asymmetry that the structure's symmetry forbids.", "The remaining notes are on the crystal's structure and ground state.", "A partly filled 5f shell has several states in r²SCAN, and a calculation can end in one that is up to 0.1 eV per atom above the lowest, with another gap and another ranking of the magnetic orders.", "The ground state's moments on neptunium are the spins alone, without the orbital moments that spin–orbit coupling brings. The real moments on neptunium, and their order, may be quite different, or they may vanish.", "r²SCAN puts the filled 5f levels of neptunium too high and the empty ones too low, so the real gap may be much wider than r²SCAN's, as it was by 1.5 to 2 eV in our tests of three dioxides.", "With spin–orbit coupling a gap in r²SCAN+rVV10 is usually too narrow, so it needn't be nearer the real one than the gap without.", "r²SCAN+rVV10 can choose the wrong magnetic order, or give one to a crystal that really has none."], "caution": "The crystal's structure or ground state is in some doubt; see the notes after the results.", "structure": {"cell": {"a": 6.671, "b": 7.2, "c": 9.08, "alpha": 106.38, "beta": 86.58, "gamma": 115.2}, "sites": [["Tl", "1a", 0, 0, 0], ["Np", "1b", 0, 0, 0.5], ["H", "2i", 0.4523, 0.5558, 0.7783], ["Br", "2i", 0.0985, 0.7769, 0.2382], ["Br", "2i", 0.0244, 0.74, 0.6527], ["Br", "2i", 0.433, 0.2583, 0.5706], ["Br", "2i", 0.4513, 0.7138, 0.9184]], "relaxed_in": "r²SCAN+rVV10", "starting_structure": "a calculated one from the Alexandria database"}, "values": {"sites": {"Np": {"isomer_shift_mm_per_s": -19, "quadrupole_coupling_mm_per_s": null}}}, "ground_state": {"method": "r²SCAN+rVV10", "program": "dft", "energy_above_hull_meV_per_atom": 45, "magnetic_order": "antiferromagnetic"}, "notes_on_the_results": {"notes": ["At Np the calculation gives a quadrupole coupling eQVzz of −12.39 mm/s, from Vzz = −6.33 at 43° to its shortest bond (to Br) and η = 0.89, with Vzz in 10²¹ V/m².", "No quadrupole coupling is given as a value, since the f shell may be partly filled, and this calculation can't be relied on for which of its orbitals are filled.", "No hyperfine field is given, since at Np it usually comes mostly from the 5f electrons' orbital moment, which needs spin–orbit coupling.", "The remaining notes are on the crystal's structure and ground state.", "The crystal's relaxation moved far from the starting structure."]}, "run_times": {"this_property": ["r²SCAN+rVV10 single point with electric field gradients (24 atoms, 60 k-points, spin-polarised, 800 eV cutoff): 9.7 min on 16 vCPUs (AMD EPYC)."]}}